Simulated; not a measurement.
{"formula": "BeGaF5", "space_group": "C2/c", "property": "orbital make-up of the electronic states", "method": {"name": "r²SCAN, with Löwdin's projections of the states", "program": "our DFT code", "known_error": "In our tests on 61 crystals, our DFT code and VASP agreed within 0.05 eV on a centre and 1 point on a share nine times in ten, but another choice of orbitals often changes a share by 10 to 60% of itself, and typically moves a centre by 0.1 eV, or by 0.3 for an early metal's d and 0.7 for a metal's p."}, "notes": ["Our DFT code projects the states on free atoms' orbitals, made orthogonal by Löwdin's method, and our own script averages over energy, so counts and shares are approximate.", "A shell's centre is the mean energy of the middle 80% of its filled states, over all its element's atoms, and its marks are the means around their 10% and 90% points. Its count includes its share of the bonds, so a formally empty shell has one too.", "What a shell has below the lowest energy that is counted, as in the 2s bands of N, O and F, is left out, so its count can be short.", "Energies are from the valence-band top, and states are counted down to −12 eV, or −17 for Ga 4s. A shell may have gaps between its marks, so its centre is a mean and needn't be a level. Weight in a distant band can pull a mark far out, and the centre too.", "The shares of the highest filled and the lowest empty state are means over any states that are degenerate with them. Those within 0.3 eV can differ, since a flatter band nearby can outweigh that state.", "The rest of the states lies in shells that aren't named, such as most elements' outer s, or in no orbital, as between the atoms.", "The remaining notes are on the crystal's structure and ground state.", "The gap of a halide in r²SCAN is typically 25 to 35% too narrow, by our tests."], "values": {"filled_shells": {"Ga 4s": {"electrons_per_atom": 0.4, "centre_eV": -5.39, "lower_mark_eV": -5.9, "upper_mark_eV": -4.0}, "Ga 4p": {"electrons_per_atom": 0.6, "centre_eV": -3.22, "lower_mark_eV": -4.2, "upper_mark_eV": -1.6}, "F 2p": {"electrons_per_atom": 5.6, "centre_eV": -1.58, "lower_mark_eV": -4.1, "upper_mark_eV": -0.3}}, "shares_within_0.3_eV_of_the_valence_band_top_percent": {"F 2p": 99, "the rest": 1}, "shares_within_0.3_eV_of_the_conduction_band_bottom_percent": {"Ga 4s": 50, "F 2p": 9, "Ga 4p": 2, "the rest": 38}, "shares_of_the_highest_filled_state_percent": {"F 2p": 100}, "shares_of_the_lowest_empty_state_percent": {"Ga 4s": 53, "F 2p": 8, "the rest": 39}}, "structure": {"cell": {"a": 6.665, "b": 7.93, "c": 7.082, "beta": 116.17}, "sites": [["Be", "4e", 0, 0.3317, 0.25], ["Ga", "4a", 0, 0, 0], ["F", "4e", 0, 0.9181, 0.25], ["F", "8f", 0.0815, 0.2164, 0.12], ["F", "8f", 0.1946, 0.4436, 0.401]], "relaxed_in": "r²SCAN", "starting_structure": "a calculated one, made by putting other elements into a structure from the Materials Project or the Crystallography Open Database and relaxing it with the learned potential PET-OMat"}, "ground_state": {"method": "r²SCAN", "program": "our DFT code", "energy_above_hull_meV_per_atom": 10, "magnetic_order": "none"}, "run_times": {"this_property": ["Our DFT code, r²SCAN single point with density of states (14 atoms, 144 k-points, 1,296-point k-mesh for the density of states): 17 s on 16 vCPUs (Intel Xeon)."]}}